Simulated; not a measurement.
{"formula": "Rb3UO4", "space_group": "Cmmm", "property": "relaxed structure and formation energy", "method": {"name": "r²SCAN+U (U = 1 eV on uranium)", "program": "dft", "known_error": "On oxides and halides of Ce and uranium in our tests, it missed measured formation enthalpies by 0.04 eV per atom on average."}, "notes": ["A learned potential took the relaxation's first steps, and DFT finished it. No distortion of lower symmetry was looked for, except any that an order of spins or orbitals brings, so the crystal may be unstable against one.", "The values with spin–orbit coupling rest on a further run, with no atom moved and the spins started along c. All the others leave it out.", "The hull is built from a list of measured and predicted phases of these elements, in the same method. Most of those were relaxed by a learned potential and then loosely by DFT, which in a few left the potential's cell as it was.", "The energies of the metals with a U, and of O₂, F₂ and Cl₂, each have a shift that is fitted to measured formation enthalpies.", "A label such as Rb1 counts that element's sites, in the structure's order.", "The formation energy is relative to bcc Rb, uranium's fitted energy and O₂'s fitted energy.", "The moments on uranium are the spins alone, without the orbital moment, which opposes the spin and is usually as large or larger. The real moments on uranium, and their order, may be quite different, or they may vanish.", "Uranium has no stable isotope, so this crystal is radioactive.", "Its gap is called direct or indirect in the zone of the magnetic cell, which is twice as large as the crystal's primitive cell and folds its bands.", "The formation energy isn't corrected for spin–orbit coupling.", "In our tests on UO₂, CeO₂ and CeF₃, the gap in r²SCAN+U was about 1 to 3 eV too narrow (against the measured gaps in Chen and Kaltsoyannis, J. Phys. Chem. C 126, 11426, 2022; Lukens et al., Chemical Science, 2023; and Itoh et al., Journal of Luminescence, 2009).", "With spin–orbit coupling a gap in r²SCAN+U is usually too narrow, so it needn't be nearer the real one than the gap without.", "r²SCAN+U can choose the wrong magnetic order, or give one to a crystal that really has none."], "caution": "Some of these results are doubtful; see the notes after them.", "structure": {"cell": {"a": 7.614, "b": 11.588, "c": 3.633}, "sites": [["Rb", "2a", 0, 0, 0], ["Rb", "4f", 0.25, 0.25, 0.5], ["U", "2b", 0.5, 0, 0], ["O", "4h", 0.308, 0, 0.5], ["O", "4i", 0, 0.328, 0]], "relaxed_in": "r²SCAN+U (U = 1 eV on uranium)", "before_relaxation": {"source": "a guess, made by putting other elements into another crystal's structure, and relaxing or resizing it with learned potentials", "space_group": "Cmmm", "cell": {"a": 7.714, "b": 11.456, "c": 3.608}, "sites": [["Rb", "2a", 0, 0, 0], ["Rb", "4f", 0.25, 0.25, 0.5], ["U", "2b", 0.5, 0, 0], ["O", "4h", 0.3106, 0, 0.5], ["O", "4i", 0, 0.3256, 0]]}}, "values": {"formation_energy_eV_per_atom": -2.494, "energy_above_hull_meV_per_atom": 0, "band_gap_eV": 1.89, "gap_is_direct": true, "least_direct_gap_eV": 1.89, "density_g_per_cm3": 5.79, "volume_Å3_per_atom": 20.03, "magnetic_order": "antiferromagnetic", "kind_of_order_is_decided_in_this_method": true, "net_moment_μB_per_formula_unit": 0.0, "band_gap_with_spin_orbit_eV": 1.77, "dimensions_of_bonding": 3, "is_polar": false, "nearest_neighbours_Å": {"U–O": 1.99, "Rb–O": 2.78}, "neighbours": {"Rb1": "4 O at 2.97 Å [RbO₄ square, angles 76 to 104°]", "Rb2": "6 O (4 at 2.78 and 2 at 2.93 Å)", "U": "6 O (2 at 1.99 and 4 at 2.33 Å, the nearest two 180° apart) [UO₆ octahedron, uneven bonds, angles 78 to 102°]", "O1": "2 U at 2.33 Å (102° apart) and 4 Rb (2 at 2.93 and 2 at 2.97 Å)", "O2": "1 U at 1.99 Å and 4 Rb at 2.78 Å"}, "shortest_distances_of_other_pairs_Å": {"Rb–Rb": 3.63, "U–U": 3.63, "Rb–U": 3.81}, "lowest_mixture_of_other_formulas": [{"formula": "Rb4UO5", "space_group": "P-1", "share_of_atoms": 0.625, "formation_energy_eV_per_atom": -2.399, "structure_is_by_analogy": true}, {"formula": "RbUO3", "space_group": "Pm-3m", "share_of_atoms": 0.312, "formation_energy_eV_per_atom": -3.158, "structure_is_from": "the Materials Project"}, {"formula": "Rb", "share_of_atoms": 0.062}], "energy_above_that_mixture_meV_per_atom": -8}, "notes_on_the_results": {"notes": ["Through its 6 O, U shares edges with 2 U. That count leaves out Rb.", "Learned potentials relaxed some other structures of this formula and put them higher, and DFT didn't calculate them. The nearest is in space group I4/mmm, and is estimated to lie about 205 meV per atom higher.", "The relaxed crystal is itself among the listed phases, one built by analogy with a form of Na₃UO₄.", "Occupations of the f shells' natural orbitals, out of 1 for each spin, with U = 1 eV on uranium: U, majority 0.99, 0.36, 0.18, 0.17, 0.09, 0.08, 0.05 and minority 0.29, 0.15, 0.14, 0.08, 0.06, 0.05, 0.00. These 5f orbitals are found without spin–orbit coupling, which would mix them, so the real states are combinations of them.", "The electrons with a U may settle in several states, and this is the lowest that a search found in this cell."]}, "run_times": {"relaxation_and_ground_state": ["The learned potential PET-OMat, first guess at the structure, which DFT may not use (8 atoms): 8 s on 4 vCPUs (Intel Xeon).", "r²SCAN+U single point, 17 runs: from 11 s (8 atoms, 72 k-points, light settings) to 91 s (8 atoms, 256 k-points, spin-polarised) on 4 vCPUs (Intel Xeon), summing to 8.0 min.", "r²SCAN+U single point, 3 runs (spin-polarised): from 19 s (32 atoms, 18 k-points, light settings) to 32 s (16 atoms, 128 k-points) on 16 vCPUs (Intel Xeon), summing to 76 s.", "r²SCAN+U search for the lowest filling of the orbitals, 2 runs (spin-polarised, light settings): 10 s (8 atoms, 16 k-points) and 17 s (16 atoms, 8 k-points) on 4 vCPUs (Intel Xeon).", "r²SCAN+U relaxation (8 atoms, 72 k-points, spin-polarised, 7 steps): 2.3 min on 4 vCPUs (Intel Xeon).", "r²SCAN+U single point with band energies, 2 runs (16 atoms, 128 k-points, spin-polarised): 18 s (bands at 16 k-points) and 37 s (bands at 55 k-points) on 16 vCPUs (Intel Xeon).", "r²SCAN+U single point with band energies (16 atoms, 3×3×3 k-mesh, bands at 11 k-points, spin-polarised): 60 s on 4 vCPUs (Intel Xeon).", "r²SCAN+U+SOC single point with band energies, 2 runs (16 atoms, 3×3×3 k-mesh): 89 s (bands at 11 k-points) and 9.2 min (with a search for the band edges over many further k-points) on 16 vCPUs (Intel Xeon).", "Together these used 4.2 vCPU-hours."]}}